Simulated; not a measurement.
{"formula": "LiPuSn2Se4", "space_group": "P2/m", "property": "relaxed structure and formation energy", "method": {"name": "r²SCAN+rVV10", "program": "dft", "known_error": "On compounds of Pa to Cm in our tests, with or without rVV10, it missed over 50 measured formation enthalpies by 0.07 to 0.08 eV per atom and 147 volumes by 2.2% on average."}, "notes": ["A learned potential took the relaxation's first steps, and DFT finished it. No distortion of lower symmetry was looked for, except any that an order of spins or orbitals brings, so the crystal may be unstable against one.", "The values with spin–orbit coupling rest on a further run, with no atom moved and the spins started along c. All the others leave it out. With Pa to Cm we haven't tested the coupling's effect on the formation energy against measurement, and it can differ much between functionals and between programs.", "The hull is built from a list of measured and predicted phases of these elements, in the same method. Most of those were relaxed by a learned potential and then loosely by DFT, which in a few left the potential's cell as it was.", "In our tests the cohesive energies of Th to Cm missed by up to 1 eV per atom.", "The density takes Pu's mass number as 244.", "A label such as Sn1 counts that element's sites, in the structure's order.", "The formation energy is relative to bcc Li, distorted δ-Pu (not its usual form, antiferromagnetic in r²SCAN+rVV10, unlike the real metal), grey Sn and trigonal Se.", "Our list of phases has no other structure of this formula, so none was compared.", "A partly filled 5f shell has several states in r²SCAN, and a calculation can end in one that is up to 0.1 eV per atom above the lowest, with another gap and another ranking of the magnetic orders.", "The moments on plutonium are the spins alone, without the orbital moment, which opposes the spin and is usually as large or larger. The real moments on plutonium, and their order, may be quite different, or they may vanish. With five 5f electrons plutonium's real moment is about 1 μB at most, and with six it is zero, so a larger spin here doesn't mean a larger real moment.", "Plutonium has no stable isotope, so this crystal is radioactive.", "r²SCAN+rVV10 can choose the wrong magnetic order, or give one to a crystal that really has none."], "values": {"formation_energy_eV_per_atom": -1.027, "energy_above_hull_meV_per_atom": 81, "cohesive_energy_eV_per_atom": 3.91, "band_gap_eV": 0.31, "gap_is_direct": false, "least_direct_gap_eV": 0.54, "density_g_per_cm3": 6.47, "volume_Å3_per_atom": 25.82, "magnetic_order": "antiferromagnetic", "kind_of_order_is_decided_in_this_method": true, "net_moment_μB_per_formula_unit": 0.0, "formation_energy_with_spin_orbit_eV_per_atom": -1.009, "band_gap_with_spin_orbit_eV": 0.4, "dimensions_of_bonding": 3, "is_polar": false, "nearest_neighbours_Å": {"Li–Se": 2.86, "Pu–Se": 2.89, "Sn–Se": 2.99}, "neighbours": {"Li": "6 Se (2 at 2.86 and 4 at 2.91 Å) [LiSe₆ octahedron]", "Pu": "6 Se (2 at 2.89 and 4 at 2.92 Å) [PuSe₆ octahedron]", "Sn1": "6 Se (2 at 2.99 and 4 at 3.01 Å) [SnSe₆ octahedron, angles 86 to 94°]", "Sn2": "6 Se at 3.02 Å [SnSe₆ octahedron, angles 87 to 93°]", "Se1": "1 Li at 2.86 Å, 2 Pu at 2.92 Å and 3 Sn (2 at 3.01 and 1 at 3.02 Å)", "Se2": "1 Pu at 2.89 Å, 2 Li at 2.91 Å and 3 Sn (1 at 2.99 and 2 at 3.02 Å)"}, "lowest_mixture_of_other_formulas": [{"formula": "SnSe", "space_group": "Pnma", "share_of_atoms": 0.5, "formation_energy_eV_per_atom": -0.478, "structure_is_from": "the Materials Project"}, {"formula": "Pu2Se3", "space_group": "Pnma", "share_of_atoms": 0.312, "formation_energy_eV_per_atom": -1.929, "structure_is_from": "the Materials Project"}, {"formula": "Li2Se", "space_group": "Fm-3m", "share_of_atoms": 0.188, "formation_energy_eV_per_atom": -1.42, "structure_is_from": "the Materials Project"}], "energy_above_that_mixture_meV_per_atom": 81}, "structure": {"cell": {"a": 7.105, "b": 4.18, "c": 7.352, "beta": 108.87}, "sites": [["Li", "1a", 0, 0, 0], ["Pu", "1e", 0.5, 0.5, 0], ["Sn", "1f", 0, 0.5, 0.5], ["Sn", "1g", 0.5, 0, 0.5], ["Se", "2m", 0.2499, 0, 0.7634], ["Se", "2n", 0.2448, 0.5, 0.2362]], "relaxed_in": "r²SCAN+rVV10", "before_relaxation": {"source": "a calculated one from the Alexandria database", "space_group": "P2/m", "cell": {"a": 7.111, "b": 4.207, "c": 7.397, "beta": 108.8}, "sites": [["Li", "1a", 0, 0, 0], ["Pu", "1e", 0.5, 0.5, 0], ["Sn", "1f", 0, 0.5, 0.5], ["Sn", "1g", 0.5, 0, 0.5], ["Se", "2m", 0.254, 0, 0.7677], ["Se", "2n", 0.2452, 0.5, 0.2353]]}}, "notes_on_the_results": {"notes": ["Through its 6 Se, Li shares edges with 2 Li, 4 Pu and 6 Sn, and corners with 6 Sn. Through its 6 Se, Pu shares edges with 4 Li, 2 Pu and 6 Sn, and corners with 6 Sn. Through its 6 Se, Sn1 shares edges with 4 Li, 2 Pu and 6 Sn, and corners with 6 Pu. Through its 6 Se, Sn2 shares edges with 2 Li, 4 Pu and 6 Sn, and corners with 6 Li.", "Its gap is called direct or indirect in the zone of the magnetic cell, which is twice as large as the crystal's primitive cell and folds its bands. r²SCAN puts the filled 5f levels of plutonium too high and the empty ones too low, so the real gap may be much wider than r²SCAN's.", "Spin–orbit coupling changes the gap by at most a third, and on average narrows the direct gaps by under a third of the least one, so the bands are taken not to be inverted by it."]}, "run_times": {"relaxation_and_ground_state": ["The learned potential PET-OMat, first guess at the structure, which DFT may not use (8 atoms): 7 s on 4 vCPUs (Intel Xeon).", "r²SCAN+rVV10 single point, 4 runs (8 atoms, spin-polarised): from 1.8 min (48 k-points) to 2.9 min (96 k-points, light settings) on 4 vCPUs (Intel Xeon), summing to 9.4 min.", "r²SCAN+rVV10 single point, 11 runs (spin-polarised): from 28 s (16 atoms, 48 k-points, light settings) to 2.0 min (8 atoms, 200 k-points) on 16 vCPUs, summing to 11 min.", "r²SCAN+rVV10 relaxation, 3 runs (spin-polarised): from 91 s (8 atoms, 96 k-points, 5 steps) to 3.1 min (16 atoms, 100 k-points, 4 steps) on 16 vCPUs (Intel Xeon), summing to 7.3 min.", "r²SCAN+rVV10 single point with band energies, 4 runs (16 atoms, spin-polarised): from 2.1 min (30 k-points, bands at 15 k-points) to 3.8 min (100 k-points, bands at 122 k-points) on 16 vCPUs (Intel Xeon), summing to 13 min.", "r²SCAN+rVV10+SOC single point with band energies, 2 runs (16 atoms, 30 k-points): 6.6 min (bands at 15 k-points) and 47 min (with a search for the band edges over many further k-points) on 16 vCPUs (Intel Xeon).", "Together these used 23 vCPU-hours."]}}